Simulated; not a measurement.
{"material": "amorphous Ge₂₇Se₄₅Te₂₈", "family": "selector and phase-change alloys", "design": {"base": "Se", "second": "Te", "second_percent": 28, "third": "Ge", "third_percent": 27, "fourth": null, "fourth_percent": 0}, "nominal_atomic_percent": {"Ge": 27.0, "Se": 45.0, "Te": 28.0}, "method": "One cell of this glass, which learned potentials quenched from the melt and DFT then relaxed. One cell's values scatter about the glass's. The melts were cooled under a load, which was chosen to bring six trial glasses near their measured densities. So fast a quench leaves more disorder than a real glass has, and the composition may really crystallise or unmix. VASP then calculated the cells in r²SCAN+rVV10 at one k-point, without spin. A learned potential proposes how the ions follow a strain or a field, and directions in which it slides are pinned. That can leave one cell's modulus a fifth too high. The moduli are Voigt's averages, an upper bound. Neighbours are counted within 0.4 Å of the sum of their covalent radii but not across four-membered rings, and their means are over the atoms. The mean bond length averages each kind of bond's median. The formation energy is from the elements' crystals and molecules, with no correction. The electrons' responses are plain r²SCAN's. The spectrum is of independent electrons on a finer mesh, with the empty bands raised by HSE06's shift. Tauc's line is fitted where α is 100,000 to 400,000 per cm. The index is at 1550 nm, from that spectrum alone. The index leaves out the defects' absorption, below the Tauc gap or under 0.25 eV in r²SCAN. A nearly gapless cell's index can be a fifth from the others'.", "check_against_measurements": {"summary": "Against measurements on chalcogenide films and glasses, this method's mean error, and its root-mean-square error in a change, were: density 3% low and 4% (32 cases, and 1 with no value); Young's modulus 14% low and 20% (32 cases); index 7% high and 11% (18 cases); dielectric constant κ 4% high and 24% (8 cases, and 2 with no value); Tauc gap 22% low and 29% (27 cases). Over amorphous materials of all sorts, they were 1% high and 2% for 50 bond lengths, and 1% high and 13% for 53 coordination numbers. Between like materials the Tauc gap did no better than predicting no change. There were too few cases to judge dielectric constant κ. No formation energy or thermal conductivity was compared.", "properties": {"density": {"bar": "met", "least_change_taken_as_resolved": "10%"}, "Young's modulus": {"bar": "missed, with an error in a change of 20%, against a bar of 13% and 44% for predicting no change", "least_change_taken_as_resolved": "22%"}, "refractive index": {"bar": "missed, with an error in a change of 11%, against a bar of 3.5% and 22% for predicting no change", "least_change_taken_as_resolved": "13%"}, "mean bond length": {"bar": "missed, with an error in a change of 2.7% among films, against a bar of 2% and 22% for predicting no change", "least_change_taken_as_resolved": "4%"}, "mean coordination number": {"bar": "missed, with an error in a change of 13% (15% among films), against a bar of 10% and 69% for predicting no change", "least_change_taken_as_resolved": "17%"}}, "failed": {"Tauc gap, between like materials": "an error in a change of 29%, against a bar of 9% and 24% for predicting no change"}}, "atoms_in_the_cell": {"Ge": 27, "Se": 45, "Te": 28}, "density_g_per_cm3": 4.55, "youngs_modulus_gpa": 14.666, "mean_coordination": 2.54, "mean_bond_length_angstrom": 2.479, "formation_energy_ev_per_atom": -0.106, "static_dielectric_constant": 11.826, "refractive_index": 2.844, "tauc_gap_ev": 1.191, "bulk_modulus_gpa": 11.546, "shear_modulus_gpa": 5.692, "electronic_dielectric_constant": 7.722, "hse06_gap_between_levels_at_gamma_ev": 1.35, "failures": [], "structure_from_the_learned_potential": {"cubic_cell_side_angstrom": 14.806, "positions_angstrom": {"Ge": [[13.895, 10.981, 2.551], [6.851, 13.818, 1.56], [5.605, 8.46, 3.938], [8.503, 12.592, 8.016], [1.137, 12.264, 5.241], [6.54, 5.342, 12.725], [3.247, 5.778, 14.647], [8.857, 7.939, 11.598], [13.98, 12.199, 8.63], [6.755, 6.303, 9.271], [9.844, 6.03, 14.52], [1.631, 3.855, 8.871], [10.175, 0.422, 1.791], [5.517, 13.579, 12.969], [4.303, 5.519, 7.009], [10.427, 4.085, 9.08], [13.732, 9.648, 5.993], [6.092, 14.489, 9.719], [3.134, 5.782, 3.285], [8.238, 8.131, 2.48], [7.525, 11.461, 10.822], [0.83, 8.67, 0.098], [13.655, 11.267, 13.676], [13.833, 5.107, 9.202], [4.473, 0.415, 2.926], [3.156, 0.22, 6.103], [11.681, 6.782, 6.945]], "Se": [[8.481, 13.64, 10.293], [9.296, 2.498, 2.51], [5.992, 0.814, 11.908], [12.671, 3.168, 9.81], [3.149, 8.147, 14.696], [14.618, 8.716, 2.281], [10.737, 12.629, 7.234], [7.458, 10.565, 8.656], [0.74, 12.653, 2.911], [6.054, 1.261, 1.365], [9.216, 8.231, 0.338], [10.435, 6.292, 12.244], [6.683, 7.722, 12.589], [5.053, 1.262, 5.074], [12.377, 11.743, 0.846], [10.921, 4.608, 6.653], [12.405, 7.011, 9.218], [12.454, 11.029, 4.499], [0.863, 1.485, 12.92], [3.971, 3.829, 8.638], [7.007, 6.518, 3.686], [13.475, 7.335, 5.446], [13.396, 9.91, 8.308], [4.195, 4.834, 12.709], [4.594, 5.003, 1.605], [8.878, 13.45, 2.727], [3.467, 4.363, 5.132], [1.218, 9.951, 5.628], [1.124, 10.896, 14.186], [9.944, 8.355, 6.259], [8.808, 7.487, 9.275], [6.687, 5.611, 7.022], [6.489, 9.699, 2.111], [5.928, 9.696, 5.945], [3.416, 12.709, 5.593], [0.292, 4.864, 7.185], [7.096, 4.367, 10.647], [7.336, 12.792, 14.31], [5.254, 11.706, 11.523], [3.277, 8.09, 3.768], [5.057, 12.909, 2.797], [0.912, 5.277, 10.656], [14.5, 13.502, 6.685], [3.439, 13.649, 14.115], [13.746, 13.236, 12.328]], "Te": [[0.616, 5.322, 2.663], [0.941, 4.569, 0.032], [12.018, 2.069, 13.735], [11.831, 13.369, 9.446], [10.166, 0.078, 14.011], [7.802, 11.282, 5.125], [2.117, 1.391, 2.37], [10.398, 5.366, 3.265], [0.765, 12.525, 10.704], [9.488, 10.398, 12.182], [3.374, 7.844, 7.577], [7.003, 13.786, 6.299], [7.902, 4.287, 14.689], [12.523, 0.021, 2.94], [7.009, 1.701, 8.125], [4.742, 7.821, 9.985], [9.537, 1.766, 5.138], [3.135, 0.134, 8.706], [14.153, 7.19, 13.338], [14.176, 1.052, 0.309], [1.091, 1.359, 5.031], [12.24, 2.016, 4.893], [10.608, 8.221, 3.789], [3.109, 1.387, 14.039], [9.759, 1.502, 8.255], [0.742, 1.424, 9.141], [12.725, 9.347, 12.23], [12.001, 5.559, 1.07]]}}, "structure_relaxed_by_dft": {"cubic_cell_side_angstrom": 14.913, "positions_angstrom": {"Ge": [[13.996, 11.057, 2.533], [6.926, 13.93, 1.508], [5.593, 8.53, 4.121], [8.77, 12.889, 8.048], [1.125, 12.351, 5.284], [6.549, 5.407, 12.851], [3.256, 5.742, 14.835], [8.823, 8.053, 11.71], [14.046, 12.244, 8.626], [6.718, 6.369, 9.406], [9.862, 6.142, 14.617], [1.586, 3.853, 8.904], [10.27, 0.418, 1.699], [5.591, 13.628, 12.939], [4.288, 5.533, 7.116], [10.421, 4.276, 9.031], [13.754, 9.735, 5.979], [6.149, 14.578, 9.684], [3.165, 5.817, 3.374], [8.172, 8.124, 2.532], [7.761, 11.585, 10.799], [0.822, 8.669, 0.166], [13.806, 11.317, 13.753], [13.856, 5.137, 9.234], [4.526, 0.386, 2.966], [3.169, 0.206, 6.141], [11.799, 6.851, 6.943]], "Se": [[8.579, 13.832, 10.35], [9.353, 2.495, 2.473], [5.95, 0.785, 11.899], [12.598, 3.259, 9.854], [3.14, 8.111, 0.078], [14.647, 8.768, 2.308], [10.983, 13.177, 7.261], [8.01, 10.717, 8.608], [0.816, 12.637, 2.933], [6.099, 1.262, 1.392], [9.197, 8.313, 0.409], [10.419, 6.409, 12.325], [6.656, 7.796, 12.723], [5.084, 1.236, 5.119], [12.561, 11.926, 0.807], [11.072, 4.676, 6.605], [12.436, 7.066, 9.25], [12.547, 11.143, 4.46], [0.962, 1.472, 13.116], [3.939, 3.82, 8.718], [6.996, 6.563, 3.851], [13.6, 7.41, 5.468], [13.127, 10.087, 8.211], [4.236, 4.799, 12.89], [4.645, 5.054, 1.696], [8.975, 13.566, 2.662], [3.549, 4.371, 5.2], [1.166, 10.074, 5.872], [1.149, 10.875, 14.315], [10.056, 8.425, 6.302], [8.724, 7.644, 9.387], [6.682, 5.636, 7.167], [6.444, 9.721, 2.231], [5.966, 9.757, 6.115], [3.426, 12.809, 5.568], [0.224, 4.851, 7.212], [7.109, 4.432, 10.771], [7.405, 12.92, 14.345], [5.452, 11.744, 11.453], [3.261, 8.107, 3.975], [5.174, 12.998, 2.802], [0.839, 5.25, 10.698], [14.64, 13.629, 6.747], [3.543, 13.633, 14.161], [14.078, 13.254, 12.323]], "Te": [[0.656, 5.359, 2.733], [0.99, 4.466, 0.131], [12.202, 2.095, 13.79], [12.058, 13.59, 9.562], [10.343, 0.103, 14.007], [7.859, 11.321, 5.232], [2.162, 1.312, 2.376], [10.354, 5.403, 3.241], [0.81, 12.278, 10.661], [9.54, 10.481, 12.367], [3.412, 7.89, 7.628], [7.149, 13.843, 6.28], [7.955, 4.353, 14.783], [12.563, 0.002, 2.959], [7.063, 1.739, 8.15], [4.658, 7.806, 10.114], [9.581, 1.887, 5.063], [3.156, 0.163, 8.762], [14.336, 7.145, 13.481], [14.294, 1.047, 0.348], [1.118, 1.358, 5.087], [12.311, 2.065, 4.837], [10.575, 8.269, 3.795], [3.224, 1.263, 14.227], [9.83, 1.691, 8.29], [0.745, 1.407, 9.165], [12.771, 9.297, 12.508], [11.991, 5.644, 1.076]]}}, "run_times": ["melt and quench on a learned NEP in LAMMPS, and an anneal on PET-MAD-S 1.6, 6 runs (100 atoms): 1,009 to 1,097 s each on 4 vCPUs (AMD EPYC).", "r²SCAN+rVV10 relaxation in VASP, 6 runs (100 atoms): 497 to 871 s each on 16 vCPUs (AMD EPYC, Intel Xeon).", "r²SCAN response to a field in VASP, 4 runs (100 atoms): 1,353 to 3,553 s each on 16 vCPUs (AMD EPYC, Intel Xeon).", "r²SCAN+rVV10 force constants in VASP, 4 runs (100 atoms): 562 to 861 s each on 16 vCPUs (AMD EPYC, Intel Xeon).", "r²SCAN+rVV10 elastic constants in VASP, 6 runs (100 atoms): 978 to 1,564 s each on 16 vCPUs (AMD EPYC, Intel Xeon).", "HSE06 levels in VASP, 4 runs (100 atoms): 172 to 226 s each on 16 vCPUs (AMD EPYC, Intel Xeon).", "r²SCAN optical spectrum in VASP, 4 runs (100 atoms): 461 to 946 s each on 16 vCPUs (AMD EPYC, Intel Xeon)."]}